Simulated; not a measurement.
{"formula": "Pt3Ge", "space_group": "Cmcm", "property": "electric field gradients and quadrupole couplings", "method": {"name": "r²SCAN", "program": "dft", "known_error": "These runs use's own PAW data, which differ from the ground state's."}, "notes": ["The gradients are for atoms at rest. Vzz is the tensor's principal value of largest size. A coupling is the size of eQVzz/h, for the isotope's tabulated quadrupole moment Q (Stone, IAEA, INDC(NDS)-0833, 2021). A site's number counts its element's sites in the structure's order.", "Spin–orbit coupling is left out, which can move the gradients at and beside Pt. In our tests it moved some heavy elements' by next to nothing, and Bi's in Bi₂Se₃ by over half."], "caution": "Some of these results are doubtful; see the notes after them.", "values": {"sites": {"Pt1": {"Vzz_1e21_V_per_m2": -6.88, "asymmetry": 0.23, "Vzz_axis": "along c"}, "Pt2": {"Vzz_1e21_V_per_m2": -8.57, "asymmetry": 0.13, "Vzz_axis": "along a"}, "Pt3": {"Vzz_1e21_V_per_m2": -10.4, "asymmetry": 0.26, "Vzz_axis": "along b (towards a neighbouring Ge)"}, "Ge": {"Vzz_1e21_V_per_m2": -10.3, "asymmetry": 0.19, "isotope": "73Ge", "quadrupole_coupling_size_MHz": 48.9, "highest_NQR_line_MHz": 8.13}}}, "structure": {"cell": {"a": 3.94, "b": 16.541, "c": 3.88}, "sites": [["Pt", "4c", 0, 0.0616, 0.25], ["Pt", "4c", 0, 0.4335, 0.25], ["Pt", "4c", 0, 0.8023, 0.25], ["Ge", "4c", 0, 0.6597, 0.25]], "relaxed_in": "r²SCAN", "starting_structure": "a calculated one from the Alexandria database"}, "ground_state": {"method": "r²SCAN", "program": "dft", "energy_above_hull_meV_per_atom": 78, "magnetic_order": "none"}, "notes_on_the_results": {"notes": ["By Löwdin's projections in the DFT code, Pt1's d orbitals hold 9.00 electrons, and dxy + dx²−y² − (dxz + dyz)/2 − dz² is −0.05, with z along the axis of Vzz; Pt2's d orbitals hold 9.04 electrons, and dxy + dx²−y² − (dxz + dyz)/2 − dz² is −0.04, with z along the axis of Vzz; Pt3's d orbitals hold 9.07 electrons, and dxy + dx²−y² − (dxz + dyz)/2 − dz² is +0.16, with z along the axis of Vzz. These counts move charge from anions to cations, so they compare only between sites with like neighbours, and to about 0.03 electron. A positive imbalance makes Vzz more positive, but uneven p orbitals, which aren't counted, often outweigh it.", "The gradient at Pt1, Pt2 and Pt3 is what is left of large parts that cancel.", "At Ge, a coarser mesh of k-points may change the gradient by up to a quarter, or by 0.04 × 10²¹ V/m² where it is small.", "We haven't compared a gradient at Pt1, Pt2 and Pt3 with measurement, so the known error doesn't cover it.", "The remaining notes are on the crystal's structure and ground state.", "Another structure of this formula, one built by analogy with a form of Pt₃Si, in space group C2/m, lies 76 meV per atom below the crystal.", "Another structure of this formula, one from the Materials Project in space group I4/mcm, lies 65 meV per atom below the crystal."]}, "run_times": {"this_property": ["r²SCAN single point with electric field gradients (8 atoms, 3,264 k-points): 3.0 min on 4 vCPUs (Intel Xeon).", "r²SCAN single point with electric field gradients on a coarser k-mesh as a check (8 atoms, 1,408 k-points): 82 s on 4 vCPUs (Intel Xeon).", "r²SCAN single point (8 atoms, 720 k-points): 53 s on 4 vCPUs (Intel Xeon).", "Together these used 21 vCPU-minutes."]}}